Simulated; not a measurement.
{"material": "amorphous SiO₂/largely crystalline HfO₂ with an oxide layer of 75% Al and 25% Sn", "family": "dipole layers between amorphous silica and largely crystalline hafnia", "design": {"dopant": "Sn", "codopant": "Al", "share": 75}, "added_cations_1e14_per_cm2": {"Al": 5.44, "Sn": 1.81}, "method": "Learned potentials made this structure. NEP89 quenched the two films, and PET-MAD relaxed them, and then, with every mass set to 25 u, melted the middle of the stack at 5000 K, held it at 3200 K for 4.5 ps, cooled it to 1400 K in 9 ps and then to 100 K, and relaxed it. r²SCAN at 500 eV (PAW, Γ point, dipole correction) then relaxed it for up to 12 steps, towards 0.12 eV/Å. Atoms tagged 0 stayed where the potentials put them, and those tagged 2 moved as one body. The undoped stacks' and crystalline oxides' values were calculated beforehand in the DFT code, with the same PAW files. A threshold shift is the vacuum step of a blank, which is the same stack with a layer of HfO₂, less this stack's.", "check_against_measurements": "This method missed its check: for six elements, differences between mean shifts were 0.32 V off, where 0.25 was allowed and predicting no change gives 0.44. That supports a large change's direction, and not its size. The other quantities are unchecked. Measured with Al alone, in other stacks: +40 mV for each 10¹⁴/cm² (Suarez-Segovia et al., IEEE Electron Device Letters), and +0.12 V for 0.56 nm of its oxide (Zheng et al., IEEE Transactions on Electron Devices, 2022). No measured shift was compared for Sn.", "limits": "There is no silicon channel, gate metal or fixed charge, and the layer was put at the interface by hand. The potentials have no explicit long-range electrostatics. PET-MAD's energies favour large dipoles more than r²SCAN's do, so it probably exaggerates differences between layers. The slab's free faces can set its gap. The melt's height is fixed by an assumed volume for each oxide, which the added thickness mostly repeats.", "note": "This is one small glass. Its step scatters from glass to glass by 0.6 to 1.2 V, depending on the layer, so only the mean of many is a prediction. A state's shares are as the DFT code divides it among the atoms, and another division would give other shares.", "zero_of_the_shifts": "The blank only adds HfO₂ to HfO₂, which should shift nothing, yet its vacuum step lies 0.26 ± 0.05 V from that of the stack with no layer, for an unknown cause. So the zero of these shifts is unsure by about that much, and those from the blank were mostly more negative than the measured ones. This layer's mean shift is negative from the blank and positive from the stack with no layer, so the calculation doesn't show which way it moves a threshold.", "threshold_shift_of_all_cells_V": {"mean": -0.05, "standard_error": 0.076, "cells": 117, "mean_from_the_stack_with_no_layer": 0.253}, "left_out_of_the_mean_because": "the gap was under 0.2 eV", "r2SCAN": {"vacuum_step_hafnia_less_silica_eV": -1.063, "slab_gap_eV": 0.011, "highest_filled_state_shares": {"O": 0.75, "Si": 0.01, "Hf": 0.02, "Al": 0.01, "Sn": 0.21}, "lowest_empty_state_shares": {"O": 0.95, "Si": 0.0, "Hf": 0.03, "Al": 0.01, "Sn": 0.01}, "threshold_shift_V": 0.179, "largest_force_left_eV_per_angstrom": 0.109, "dopants": {"Al": {"effective_coordination_number": 3.92, "oxygen_bond_angstrom": 1.77, "share_of_its_oxygens_on_Si": 0.24, "share_of_its_oxygens_on_Hf": 0.67}, "Sn": {"effective_coordination_number": 3.45, "oxygen_bond_angstrom": 2.079, "share_of_its_oxygens_on_Si": 0.38, "share_of_its_oxygens_on_Hf": 0.5}}, "Si_O_Si_bridges": 44, "oxygens_on_one_Si": 8, "O_O_bonds": 0}, "structure_from_the_learned_potentials": {"cell_angstrom": [10.5, 10.5, 29.0], "elements": "O Si O O O O Si O O O Si O O Si O O Si Si Si O O Si O O O Si Si O Si O O O Si O O Si Si O O Si O Si O Si O O O O Si Si O O Si O O Si O O Si O O O O O O O Si O O O Si O O O Hf O O O O O Hf O O Hf O O Hf O O O Hf O O O Hf O O O Hf O Hf O O O O O O O O O O O Hf O O Hf Hf Hf O O Hf O O Hf Hf Hf Hf Hf Hf Hf O O O Hf Hf Hf O O O O O O Hf O Al O Al Sn O O Al O O O O O Al O O Al O O Sn Al O", "tags": "010010001011001101110100101100110100100110001000000100100001011101101111112212221112112212212112212111222112122222112122222121222111111121111212111111111111111111111", "positions_angstrom": [[7.891, 5.193, 6.529], [8.679, 1.998, 11.4], [6.822, 0.282, 8.259], [1.609, 0.13, 8.209], [1.552, 1.923, 10.564], [0.536, 1.276, 6.088], [8.693, 3.921, 7.193], [8.406, 7.182, 8.23], [5.657, 10.215, 12.712], [0.491, 7.145, 8.123], [8.901, 4.764, 10.272], [7.837, 1.786, 10.028], [2.058, 3.404, 5.579], [9.74, 7.282, 9.169], [9.868, 6.09, 10.257], [6.468, 8.903, 10.517], [4.563, 2.6, 8.468], [2.207, 8.56, 11.221], [0.401, 7.014, 13.516], [7.431, 5.325, 10.576], [5.439, 8.671, 7.962], [10.235, 10.209, 10.398], [3.94, 5.146, 5.44], [1.858, 6.798, 5.85], [2.757, 3.666, 12.07], [4.308, 0.776, 6.139], [3.741, 4.005, 10.873], [1.27, 9.817, 10.847], [6.03, 9.64, 9.113], [7.02, 7.79, 6.056], [8.081, 4.004, 17.559], [2.665, 1.286, 13.03], [7.302, 1.797, 8.525], [9.652, 8.764, 9.885], [4.41, 7.724, 5.694], [0.564, 7.515, 6.526], [6.047, 5.869, 11.153], [9.622, 7.086, 5.898], [4.414, 2.258, 5.39], [1.786, 2.335, 12.168], [9.524, 0.57, 11.586], [1.221, 1.483, 9.012], [6.127, 2.892, 8.565], [3.434, 6.524, 6.176], [0.523, 7.901, 14.854], [3.928, 3.719, 7.513], [5.436, 10.142, 5.782], [4.317, 1.161, 7.731], [8.194, 6.815, 6.65], [3.628, 3.622, 5.924], [8.135, 2.38, 7.241], [1.396, 7.731, 12.356], [0.884, 2.815, 6.508], [3.536, 6.479, 7.786], [10.189, 0.887, 9.236], [1.424, 10.497, 6.587], [8.848, 4.271, 8.754], [2.868, 0.084, 5.851], [5.616, 8.594, 6.345], [9.382, 3.496, 11.143], [0.703, 9.109, 6.269], [3.02, 5.139, 9.964], [1.295, 5.664, 13.713], [4.801, 10.414, 9.968], [10.112, 3.799, 6.42], [3.965, 2.7, 9.94], [3.594, 6.53, 9.397], [1.507, 2.741, 8.024], [5.099, 6.678, 10.053], [7.382, 5.919, 15.261], [5.136, 9.602, 11.354], [2.587, 7.706, 9.892], [2.391, 8.63, 17.217], [1.519, 6.422, 17.838], [10.103, 0.591, 22.08], [8.356, 9.975, 21.793], [10.052, 5.872, 19.906], [6.604, 9.653, 23.605], [8.354, 7.252, 21.601], [8.351, 2.002, 21.594], [8.369, 7.072, 19.217], [5.132, 4.565, 11.457], [10.084, 3.209, 19.636], [4.852, 8.506, 23.182], [2.794, 6.008, 19.913], [7.832, 0.59, 17.676], [1.352, 8.507, 23.186], [1.352, 4.729, 21.796], [4.3, 9.034, 18.879], [4.852, 9.976, 21.791], [8.352, 3.253, 23.18], [6.384, 6.646, 12.531], [8.353, 4.727, 21.794], [7.154, 5.592, 19.89], [6.004, 7.174, 16.213], [3.104, 1.96, 23.55], [3.107, 7.212, 23.558], [6.727, 2.704, 19.088], [6.603, 5.84, 22.085], [5.159, 2.817, 13.572], [5.561, 9.778, 14.665], [3.064, 1.035, 19.957], [4.85, 4.728, 21.795], [6.599, 7.212, 23.553], [6.602, 1.961, 23.548], [3.782, 0.296, 15.375], [1.984, 1.23, 17.626], [4.849, 7.253, 21.598], [9.273, 6.884, 17.476], [4.85, 2.002, 21.594], [10.099, 1.959, 23.553], [1.352, 9.977, 21.793], [3.102, 0.591, 22.079], [1.349, 7.255, 21.604], [0.605, 2.863, 13.125], [8.255, 3.849, 19.593], [8.354, 8.505, 23.184], [3.39, 4.156, 17.256], [3.101, 9.653, 23.606], [1.349, 2.004, 21.596], [4.851, 3.253, 23.18], [10.104, 9.652, 23.609], [10.1, 7.21, 23.562], [4.891, 1.931, 19.585], [10.102, 5.843, 22.088], [1.208, 1.984, 19.364], [1.351, 3.255, 23.182], [6.604, 0.59, 22.078], [3.101, 5.843, 22.087], [6.344, 9.644, 18.501], [1.707, 3.852, 18.46], [4.775, 3.002, 16.354], [6.296, 0.384, 20.062], [6.775, 2.228, 16.988], [3.356, 7.295, 18.467], [3.361, 10.38, 17.349], [6.602, 4.401, 23.608], [5.153, 0.891, 17.827], [4.499, 7.691, 14.81], [10.255, 0.602, 19.771], [10.277, 9.549, 17.419], [10.102, 4.4, 23.61], [0.398, 7.851, 16.807], [3.1, 4.401, 23.61], [8.444, 4.577, 15.913], [4.222, 3.627, 18.906], [1.167, 5.364, 19.25], [3.658, 6.494, 13.418], [6.504, 0.942, 15.173], [4.318, 6.062, 17.148], [9.245, 10.341, 18.537], [5.522, 9.167, 16.616], [7.044, 8.336, 14.682], [7.78, 2.134, 12.67], [9.327, 6.862, 13.161], [2.38, 3.582, 15.331], [0.845, 4.073, 14.401], [10.059, 4.527, 15.419], [3.72, 8.842, 11.826], [7.679, 6.956, 13.752], [8.225, 9.075, 19.281], [7.517, 3.181, 15.315], [3.657, 2.175, 14.583], [6.751, 2.304, 13.999], [6.625, 7.52, 18.093]]}, "structure_after_r2SCAN": {"cell_angstrom": [10.5, 10.5, 29.0], "elements": "O Si O O O O Si O O O Si O O Si O O Si Si Si O O Si O O O Si Si O Si O O O Si O O Si Si O O Si O Si O Si O O O O Si Si O O Si O O Si O O Si O O O O O O O Si O O O Si O O O Hf O O O O O Hf O O Hf O O Hf O O O Hf O O O Hf O O O Hf O Hf O O O O O O O O O O O Hf O O Hf Hf Hf O O Hf O O Hf Hf Hf Hf Hf Hf Hf O O O Hf Hf Hf O O O O O O Hf O Al O Al Sn O O Al O O O O O Al O O Al O O Sn Al O", "tags": "010010001011001101110100101100110100100110001000000100100001011101101111112212221112112212212112212111222112122222112122222121222111111121111212111111111111111111111", "positions_angstrom": [[7.891, 5.193, 6.529], [8.659, 1.983, 11.399], [6.822, 0.282, 8.259], [1.609, 0.13, 8.209], [1.559, 1.898, 10.561], [0.536, 1.276, 6.088], [8.693, 3.921, 7.193], [8.406, 7.182, 8.23], [5.638, 10.16, 12.703], [0.491, 7.145, 8.123], [8.869, 4.759, 10.266], [7.828, 1.765, 10.03], [2.058, 3.404, 5.579], [9.74, 7.282, 9.169], [9.827, 6.094, 10.273], [6.467, 8.882, 10.509], [4.563, 2.6, 8.468], [2.204, 8.519, 11.231], [0.339, 6.959, 13.522], [7.374, 5.267, 10.533], [5.439, 8.671, 7.962], [10.228, 10.199, 10.407], [3.94, 5.146, 5.44], [1.858, 6.798, 5.85], [2.74, 3.622, 12.086], [4.308, 0.776, 6.139], [3.723, 3.964, 10.873], [1.238, 9.759, 10.918], [6.03, 9.64, 9.113], [7.02, 7.79, 6.056], [7.977, 3.81, 17.516], [2.57, 1.204, 13.015], [7.302, 1.797, 8.525], [9.644, 8.759, 9.891], [4.41, 7.724, 5.694], [0.564, 7.515, 6.526], [6.016, 5.84, 11.136], [9.622, 7.086, 5.898], [4.414, 2.258, 5.39], [1.752, 2.297, 12.15], [9.518, 0.562, 11.593], [1.221, 1.483, 9.012], [6.127, 2.892, 8.565], [3.434, 6.524, 6.176], [0.427, 7.846, 14.848], [3.928, 3.719, 7.513], [5.436, 10.142, 5.782], [4.317, 1.161, 7.731], [8.194, 6.815, 6.65], [3.628, 3.622, 5.924], [8.135, 2.38, 7.241], [1.458, 7.622, 12.414], [0.884, 2.815, 6.508], [3.536, 6.479, 7.786], [10.195, 0.88, 9.254], [1.424, 10.497, 6.587], [8.848, 4.271, 8.754], [2.868, 0.084, 5.851], [5.616, 8.594, 6.345], [9.333, 3.494, 11.16], [0.703, 9.109, 6.269], [2.994, 5.094, 9.969], [1.262, 5.603, 13.803], [4.78, 10.388, 9.967], [10.112, 3.799, 6.42], [3.975, 2.67, 9.95], [3.562, 6.49, 9.389], [1.507, 2.741, 8.024], [5.06, 6.645, 10.05], [7.303, 5.738, 15.2], [5.128, 9.556, 11.33], [2.542, 7.646, 9.917], [2.285, 8.357, 17.21], [1.457, 6.089, 17.73], [9.963, 0.273, 22.0], [8.216, 9.657, 21.713], [9.889, 5.438, 19.816], [6.464, 9.335, 23.525], [8.214, 6.933, 21.521], [8.211, 1.684, 21.514], [8.212, 6.794, 19.148], [5.084, 4.554, 11.503], [9.871, 2.693, 19.396], [4.713, 8.188, 23.102], [2.68, 5.733, 19.842], [7.708, 0.344, 17.618], [1.212, 8.189, 23.106], [1.212, 4.411, 21.716], [4.22, 8.761, 18.825], [4.712, 9.658, 21.71], [8.212, 2.934, 23.1], [6.381, 6.619, 12.493], [8.214, 4.408, 21.713], [6.993, 5.31, 19.809], [5.84, 6.913, 16.119], [2.964, 1.642, 23.469], [2.968, 6.893, 23.478], [6.55, 2.464, 19.006], [6.463, 5.522, 22.004], [5.061, 2.615, 13.54], [5.457, 9.586, 14.601], [2.943, 0.674, 19.855], [4.711, 4.41, 21.714], [6.46, 6.894, 23.473], [6.462, 1.642, 23.467], [3.669, 0.081, 15.306], [1.898, 0.984, 17.513], [4.709, 6.935, 21.518], [9.222, 6.661, 17.472], [4.711, 1.684, 21.513], [9.959, 1.641, 23.472], [1.212, 9.659, 21.713], [2.962, 0.273, 21.998], [1.21, 6.937, 21.523], [0.549, 2.829, 13.074], [8.088, 3.576, 19.522], [8.214, 8.187, 23.104], [3.221, 3.949, 17.226], [2.962, 9.335, 23.526], [1.209, 1.686, 21.516], [4.711, 2.934, 23.099], [9.964, 9.334, 23.529], [9.96, 6.892, 23.482], [4.754, 1.611, 19.516], [9.962, 5.524, 22.007], [1.148, 1.646, 19.261], [1.211, 2.937, 23.102], [6.465, 0.271, 21.998], [2.962, 5.525, 22.006], [6.216, 9.368, 18.406], [1.534, 3.561, 18.525], [4.627, 2.796, 16.326], [6.17, 0.095, 19.969], [6.64, 1.991, 16.918], [3.276, 7.033, 18.433], [3.266, 10.104, 17.269], [6.462, 4.083, 23.527], [5.042, 0.62, 17.734], [4.3, 7.412, 14.713], [10.118, 0.314, 19.72], [10.209, 9.335, 17.403], [9.962, 4.082, 23.529], [0.326, 7.63, 16.791], [2.961, 4.083, 23.529], [8.318, 4.375, 15.858], [4.01, 3.307, 18.863], [1.06, 5.138, 19.199], [3.373, 6.308, 13.319], [6.391, 0.739, 15.144], [4.218, 5.794, 17.104], [9.093, 10.074, 18.467], [5.3, 8.881, 16.53], [6.913, 8.151, 14.677], [7.739, 2.073, 12.664], [9.292, 6.754, 13.14], [2.272, 3.427, 15.32], [0.766, 3.947, 14.402], [9.941, 4.379, 15.368], [3.716, 8.799, 11.822], [7.629, 6.823, 13.731], [8.094, 8.797, 19.192], [7.383, 2.985, 15.283], [3.569, 1.993, 14.583], [6.655, 2.096, 13.945], [6.522, 7.239, 17.971]]}, "run_times": ["melt and quench of 2 cells with the learned potential PET-MAD, 64 runs (165 atoms): 2,051 to 6,573 s each on 4 vCPUs (AMD EPYC, Intel Xeon).", "r²SCAN relaxation, 127 runs (165 atoms): 98 to 1,062 s each on 16 vCPUs (AMD EPYC, Intel Xeon).", "HSE06 single point, 3 runs (165 atoms): 389 to 684 s each on 16 vCPUs (AMD EPYC)."]}